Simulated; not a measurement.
{"formula": "NbCrMn4", "space_group": "F-43m", "property": "a calculation that gave no result", "of": {"calculation": "magnetocrystalline anisotropy", "settings": {"functional": "r2SCAN", "self-consistent": false}}, "method": {"name": "magnetocrystalline anisotropy, for the crystal as relaxed in r²SCAN", "program": "dft"}, "notes": ["The remaining notes are on the crystal's structure and ground state.", "r²SCAN puts the magnetic metals Cr, Fe and Co too low in energy beside many of their compounds, so one that has been made can seem unstable, most of all where that element is among its competing phases.", "r²SCAN can give a metal moments that are too large, or that the real one lacks, and can choose the wrong order."], "caution": "The crystal's structure or ground state is in some doubt; see the notes after the results.", "structure": {"cell": {"a": 6.964}, "sites": [["Nb", "4a", 0, 0, 0], ["Cr", "4c", 0.25, 0.25, 0.25], ["Mn", "16e", 0.6241, 0.6241, 0.6241]], "relaxed_in": "r²SCAN", "starting_structure": "a calculated one from the Alexandria database"}, "ground_state": {"method": "r²SCAN", "program": "dft", "energy_above_hull_meV_per_atom": 145, "magnetic_order": "antiferromagnetic"}, "notes_on_the_results": {"notes": ["The anisotropy is not settled, since the spins' response to spin–orbit coupling comes out unstable. An unstable response may be the method's fault, or the calculated collinear order may be no minimum.", "The remaining notes are on the crystal's structure and ground state.", "In its magnetic order, a distortion shifts atoms by up to 0.05 Å, which is averaged out in the structure that is given."]}, "run_times": {"this_calculation": ["r²SCAN single point with force-theorem magnetic anisotropy, stopped by an error, 3 runs (12 atoms, 216 k-points, spin-polarised): 66 s to 1.7 min each on 16 vCPUs (Intel Xeon), summing to 4.4 min."]}}